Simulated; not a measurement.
{"formula": "Cu2ZnSiS4", "space_group": "Pc", "property": "core-level shift in X-ray photoemission", "of": {"line": "S 2p", "reference": "2H-TaS₂, in space group 194"}, "method": {"name": "r²SCAN without spin–orbit coupling, with a core electron taken out of one atom in a supercell of 32 atoms, and the valence electrons relaxed (ΔSCF). Our own script subtracts the reference crystal's result", "program": "VASP 6.6.1, with our DFT code and pydefect 0.10.1 for a charged supercell's images", "known_error": "In our tests on 31 lines of mostly covalent crystals with a gap and no oxygen or halogen, it missed the measured shifts by 0.3 eV on average, usually too high, and by about 0.9 in diamond, AlN and ZnS, while in ionic oxides most shifts were about 1 eV too high."}, "notes": ["The hole leaves the supercell charged. The screening part includes a correction of +0.37 eV for its periodic images, with the electrons' permittivity of 6.6 to 6.9 that our DFT code gives in r²SCAN.", "Counted from the valence band's top, as the known error's measurements of such crystals are too, a shift tells as much of that top as of the atom's charge. Counted from the Fermi level, as most spectra are, the line would lie higher by up to that top's real distance from the conduction band. The top is r²SCAN's, whose error differs between kinds of state, so a small shift between two crystals with unlike tops may be the functional's.", "The sites of S are numbered as the structure lists them, and a value without a site is the mean over its atoms.", "A positive shift is a higher binding energy than the reference's. The initial-state part is from the level's depth in the ground state, and the screening part is positive where the hole is screened less well than in the reference. Satellites, vibrations and surfaces are left out.", "The level's depth is from the crystal's own cell, and the screening part from two runs of the supercell with the same settings, with the hole and without. There the hole's atom is a species of its own, and the others may have softer PAW files.", "The reference was calculated at its measured structure.", "The remaining notes are on the crystal's structure and ground state.", "r²SCAN puts Cu's and Ag's filled d levels too high, so such a compound's gap is typically 0.6 to 1.1 eV too narrow, and can close."], "structure": {"cell": {"a": 6.112, "b": 6.368, "c": 9.575, "beta": 129.64}, "sites": [["Cu", "2a", 0, 0.1542, 0], ["Cu", "2a", 0.2458, 0.329, 0.7508], ["Zn", "2a", 0.747, 0.3254, 0.2467], ["Si", "2a", 0.5033, 0.1732, 0.499], ["S", "2a", 0.1566, 0.175, 0.5034], ["S", "2a", 0.3762, 0.3297, 0.2586], ["S", "2a", 0.6209, 0.1424, 0.9947], ["S", "2a", 0.8625, 0.3263, 0.7397]], "relaxed_in": "r²SCAN", "starting_structure": "a calculated one from the Materials Project"}, "values": {"binding_energy_from_the_valence_band_top_eV": 162.34, "binding_energy_shift_eV": 1.53, "initial_state_part_eV": 0.79, "screening_part_eV": 0.74, "binding_energy_from_the_valence_band_top_by_site_eV": {"S1": 162.3, "S2": 162.38, "S3": 162.33, "S4": 162.35}, "binding_energy_shift_by_site_eV": {"S1": 1.49, "S2": 1.57, "S3": 1.52, "S4": 1.54}, "initial_state_part_by_site_eV": {"S1": 0.73, "S2": 0.84, "S3": 0.77, "S4": 0.81}, "screening_part_by_site_eV": {"S1": 0.76, "S2": 0.73, "S3": 0.75, "S4": 0.73}, "counted_from": "the valence band's top", "reference_counted_from": "the Fermi level"}, "ground_state": {"method": "r²SCAN", "program": "our DFT code", "energy_above_hull_meV_per_atom": 0, "magnetic_order": "none"}, "run_times": {"this_property": ["Our DFT code, r²SCAN DFPT permittivity and Born charges with their ground state (16 atoms, 72 k-points, further k-points of its own for the field's response): 43 s on 16 vCPUs (AMD EPYC).", "pydefect, image-charge correction: 1 s on 4 vCPUs (AMD EPYC).", "Its runs, timed or not, include those on its reference."]}}